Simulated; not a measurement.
{"formula": "Rb2Mn3O4", "space_group": "C2/c", "property": "band gap and magnetic moments under pressure", "method": {"name": "r²SCAN+U (U = 1.7 eV on Mn), from cells of slightly less and more volume with the shape and atoms relaxed, at 0 K", "program": "dft", "known_error": "In our tests of r²SCAN on nine mostly stiff crystals without moments, the gap's dE/d ln V was on average 1.0 eV from the measured one and its dE/dP 7 meV per GPa, though a soft crystal's error per GPa can be many times that, and those tests say nothing of a magnet's slopes."}, "notes": ["The remaining notes are on the crystal's structure and ground state.", "In our tests on oxides of divalent Mn or Ni, the gap in r²SCAN with a U was mostly too narrow, by up to 1.8 eV.", "r²SCAN+U can choose the wrong magnetic order, or give one to a crystal that really has none."], "caution": "The crystal's structure or ground state is in some doubt; see the notes after the results.", "structure": {"cell": {"a": 15.507, "b": 6.693, "c": 5.851, "beta": 101.83}, "sites": [["Rb", "8f", 0.1156, 0.1251, 0.4953], ["Mn", "4e", 0, 0.5195, 0.25], ["Mn", "8f", 0.1936, 0.3856, 0.0825], ["O", "8f", 0.0614, 0.3297, 0.0419], ["O", "8f", 0.2412, 0.3746, 0.7815]], "relaxed_in": "r²SCAN+U (U = 1.7 eV on Mn)", "starting_structure": "a calculated one from the Materials Project"}, "values": {"gap_slope_with_pressure_meV_per_GPa": 27.4, "gap_slope_with_log_volume_eV": -1.4, "least_direct_gap_slope_with_log_volume_eV": -1.91, "log_moment_slope_with_log_volume": 0.1, "hydrostatic_bulk_modulus_GPa": 51.2}, "ground_state": {"method": "r²SCAN+U", "program": "dft", "energy_above_hull_meV_per_atom": 0, "band_gap_eV": 1.46, "magnetic_order": "antiferromagnetic"}, "notes_on_the_results": {"notes": ["With 2% less and more volume (steps of 0.02 in ln V), and the shape and atoms relaxed, in the same magnetic order, the pressure changes by +1.08 and −0.97 GPa, which is a bulk modulus of 51.2 GPa. Each 1% of volume changes a by 0.42%, b by 0.32% and c by 0.27%, and the angles too.", "The r²SCAN+U gap changes by +29 meV when squeezed and by −27 meV when stretched, so dE/d ln V is −1.40 eV and dE/dP is 27.4 meV per GPa.", "The least direct gap changes by +40 meV when squeezed and by −36 meV when stretched, so its dE/d ln V is −1.91 eV and its dE/dP is 37.2 meV per GPa.", "The integral of the spin density's size, which is 1.59 μB per atom, changes by −0.21% when squeezed and by +0.20% when stretched, so d ln m/d ln V is 0.10.", "The remaining notes are on the crystal's structure and ground state.", "A non-collinear magnetic order, of which none was calculated, is likely to be lower."]}, "run_times": {"this_property": ["r²SCAN+U relaxation in a fixed cell, 7 runs (18 atoms, 147 k-points, spin-polarised): from 34 s (1 step) to 80 s (4 steps) on 16 vCPUs (AMD EPYC), summing to 7.3 min.", "r²SCAN+U single point with band energies, 3 runs (18 atoms, 147 k-points, bands at 49 k-points, spin-polarised): 29 to 37 s each on 16 vCPUs (AMD EPYC), summing to 1.7 min.", "Together these used 2.4 vCPU-hours."]}}